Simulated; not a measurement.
{"series": "The As–Pd system: Hall coefficients", "what_changes": "the structure, and the share of Pd where the formulas differ", "about": "These values are gathered from the members' own records, and the series may have further members that aren't given here. A pair of members is compared in the methods that have both. The methods disagree on it if two put it in opposite orders, each by more than any stated margin, and it's otherwise too close to tell if one is within that margin. Signs are counted likewise. A percentage is null where the mean size is within the margin. Agreement between methods doesn't show that they're right.", "quantities": [{"quantity": "the mean weak-field Hall coefficient at 295 K, for equal mean free paths, in 1e-10 m³/C", "methods_and_checks": ["Plane-wave PAW DFT, on perfect crystals at zero pressure, some of which may really be disordered, or stable only at another pressure or temperature. The main method is r²SCAN. Every method takes the main one's 0 K lattice. The transport is semiclassical, and the scattering isn't calculated: all states are assumed to have equal paths. The mean is a third of the Hall tensor's trace, and is negative for electrons. Our Hall coefficients missed their lab check, which was fixed beforehand for equal paths. In 15 nonmagnetic compounds at room temperature, two of them silicides and none an aluminide, the main method's differed from the measured ones by a median 59%, with one sign wrong, and 5 of 14 elements' signs were wrong too. For equal times the compounds' differed by 57%, with no sign wrong. With the phonons' own scattering they differed by 39%, with no sign wrong, in the 14 that gave a value. Most of the measurements are of films or were read off figures, and three doubtful ones were left out. Other studies of three of our worst misses, which we looked for only afterwards, differ from those used by up to tenfold and lie nearer to ours, so these figures may overstate our errors up to twofold."], "members": [{"member": "Pd2As (Cmc2_1)", "note": "In r²SCAN its bands' parts of the mean Hall coefficient for equal paths nearly cancel, so unequal scattering could change even its sign.", "r²SCAN": -2.09, "PBEsol": -1.95, "LAK": -2.04, "HSE06": -3.01, "r²SCAN with spin–orbit coupling": -1.97}, {"member": "Pd2As (P-62m)", "note": "In HSE06 the program warned of a possible lower state, with a gap or unpaired spins, though true metals can get that warning too. None was searched for. In r²SCAN its bands' parts of the mean Hall coefficient for equal paths nearly cancel, so unequal scattering could change even its sign. In r²SCAN with spin–orbit coupling the Hall tensor's terms change sharply with energy, which our row of energies may not resolve, so at 295 K it may be 10% off or more.", "r²SCAN": 0.215, "PBEsol": 0.543, "LAK": -0.195, "HSE06": 0.195, "r²SCAN with spin–orbit coupling": 0.286}, {"member": "Pd3As (I-4)", "note": "In HSE06 the program warned of a possible lower state, with a gap or unpaired spins, though true metals can get that warning too. None was searched for. The mean Hall coefficient's sign depends on the scattering: r²SCAN's for equal paths is the opposite of that for equal times, and so may be wrong. In r²SCAN its bands' parts of the mean Hall coefficient for equal paths nearly cancel, so unequal scattering could change even its sign. In r²SCAN its ρλ differs 2-fold between directions, so a polycrystal's Hall coefficient can lie far from this mean.", "r²SCAN": -1.74, "PBEsol": -1.48, "LAK": -1.64, "HSE06": -2.27, "r²SCAN with spin–orbit coupling": -1.27}, {"member": "Pd5As (C2/m)", "note": "In HSE06 the program warned of a possible lower state, with a gap or unpaired spins, though true metals can get that warning too. None was searched for. In r²SCAN its bands' parts of the mean Hall coefficient for equal paths nearly cancel, so unequal scattering could change even its sign.", "r²SCAN": -0.607, "PBEsol": -0.873, "LAK": -0.647, "HSE06": -0.669, "r²SCAN with spin–orbit coupling": -0.631}], "agreement": {"margin": 0.05, "all methods": {"on_each_member's_sign": {"agree": 3, "disagree": 1}, "on_each_pair's_order": {"agree": 6, "disagree": 0}}, "PBEsol against r²SCAN": {"on_each_member's_sign": {"agree": 4, "disagree": 0}, "on_each_pair's_order": {"agree": 6, "disagree": 0}, "mean_difference": 0.115, "mean_absolute_difference_as_percent_of_the_mean_size": 21.4, "mean_absolute_difference_in_changes_between_members_as_percent_of_their_mean_size": 23.6}, "LAK against r²SCAN": {"on_each_member's_sign": {"agree": 3, "disagree": 1}, "on_each_pair's_order": {"agree": 6, "disagree": 0}, "mean_difference": -0.075, "mean_absolute_difference_as_percent_of_the_mean_size": 12.9, "mean_absolute_difference_in_changes_between_members_as_percent_of_their_mean_size": 20.1}, "HSE06 against r²SCAN": {"on_each_member's_sign": {"agree": 4, "disagree": 0}, "on_each_pair's_order": {"agree": 6, "disagree": 0}, "mean_difference": -0.383, "mean_absolute_difference_as_percent_of_the_mean_size": 32.9, "mean_absolute_difference_in_changes_between_members_as_percent_of_their_mean_size": 39.4}, "r²SCAN with spin–orbit coupling against r²SCAN": {"on_each_member's_sign": {"agree": 4, "disagree": 0}, "on_each_pair's_order": {"agree": 6, "disagree": 0}, "mean_difference": 0.159, "mean_absolute_difference_as_percent_of_the_mean_size": 14.7, "mean_absolute_difference_in_changes_between_members_as_percent_of_their_mean_size": 19.0}}}, {"quantity": "the mean weak-field Hall coefficient at 295 K, for equal relaxation times, in 1e-10 m³/C", "methods_and_checks": ["Plane-wave PAW DFT, on perfect crystals at zero pressure, some of which may really be disordered, or stable only at another pressure or temperature. The main method is r²SCAN. Every method takes the main one's 0 K lattice. The transport is semiclassical, and the scattering isn't calculated: all states are assumed to have equal times. The mean is a third of the Hall tensor's trace, and is negative for electrons. Our Hall coefficients missed their lab check, which was fixed beforehand for equal paths. In 15 nonmagnetic compounds at room temperature, two of them silicides and none an aluminide, the main method's differed from the measured ones by a median 59%, with one sign wrong, and 5 of 14 elements' signs were wrong too. For equal times the compounds' differed by 57%, with no sign wrong. With the phonons' own scattering they differed by 39%, with no sign wrong, in the 14 that gave a value. Most of the measurements are of films or were read off figures, and three doubtful ones were left out. Other studies of three of our worst misses, which we looked for only afterwards, differ from those used by up to tenfold and lie nearer to ours, so these figures may overstate our errors up to twofold."], "members": [{"member": "Pd2As (Cmc2_1)", "note": "In r²SCAN its bands' parts of the mean Hall coefficient for equal paths nearly cancel, so unequal scattering could change even its sign.", "r²SCAN": -2.96, "PBEsol": -2.46, "LAK": -3.31, "HSE06": -3.63, "r²SCAN with spin–orbit coupling": -3.07}, {"member": "Pd2As (P-62m)", "note": "In HSE06 the program warned of a possible lower state, with a gap or unpaired spins, though true metals can get that warning too. None was searched for. In r²SCAN its bands' parts of the mean Hall coefficient for equal paths nearly cancel, so unequal scattering could change even its sign. In r²SCAN with spin–orbit coupling the Hall tensor's terms change sharply with energy, which our row of energies may not resolve, so at 295 K it may be 10% off or more.", "r²SCAN": 0.458, "PBEsol": 0.543, "LAK": 0.278, "HSE06": 0.343, "r²SCAN with spin–orbit coupling": 0.708}, {"member": "Pd3As (I-4)", "note": "In HSE06 the program warned of a possible lower state, with a gap or unpaired spins, though true metals can get that warning too. None was searched for. The mean Hall coefficient's sign depends on the scattering: r²SCAN's for equal paths is the opposite of that for equal times, and so may be wrong. In r²SCAN its bands' parts of the mean Hall coefficient for equal paths nearly cancel, so unequal scattering could change even its sign. In r²SCAN its ρλ differs 2-fold between directions, so a polycrystal's Hall coefficient can lie far from this mean.", "r²SCAN": 2.2, "PBEsol": 3.41, "LAK": 0.965, "HSE06": 0.156, "r²SCAN with spin–orbit coupling": 2.61}, {"member": "Pd5As (C2/m)", "note": "In HSE06 the program warned of a possible lower state, with a gap or unpaired spins, though true metals can get that warning too. None was searched for. In r²SCAN its bands' parts of the mean Hall coefficient for equal paths nearly cancel, so unequal scattering could change even its sign.", "r²SCAN": -0.794, "PBEsol": -0.683, "LAK": -1.06, "HSE06": -1.05, "r²SCAN with spin–orbit coupling": -0.552}], "agreement": {"margin": 0.05, "all methods": {"on_each_member's_sign": {"agree": 4, "disagree": 0}, "on_each_pair's_order": {"agree": 5, "disagree": 1}}, "PBEsol against r²SCAN": {"on_each_member's_sign": {"agree": 4, "disagree": 0}, "on_each_pair's_order": {"agree": 6, "disagree": 0}, "mean_difference": 0.476, "mean_absolute_difference_as_percent_of_the_mean_size": 29.7, "mean_absolute_difference_in_changes_between_members_as_percent_of_their_mean_size": 22.5}, "LAK against r²SCAN": {"on_each_member's_sign": {"agree": 4, "disagree": 0}, "on_each_pair's_order": {"agree": 6, "disagree": 0}, "mean_difference": -0.508, "mean_absolute_difference_as_percent_of_the_mean_size": 31.7, "mean_absolute_difference_in_changes_between_members_as_percent_of_their_mean_size": 19.4}, "HSE06 against r²SCAN": {"on_each_member's_sign": {"agree": 4, "disagree": 0}, "on_each_pair's_order": {"agree": 5, "disagree": 1}, "mean_difference": -0.771, "mean_absolute_difference_as_percent_of_the_mean_size": 48.1, "mean_absolute_difference_in_changes_between_members_as_percent_of_their_mean_size": 37.1}, "r²SCAN with spin–orbit coupling against r²SCAN": {"on_each_member's_sign": {"agree": 4, "disagree": 0}, "on_each_pair's_order": {"agree": 6, "disagree": 0}, "mean_difference": 0.198, "mean_absolute_difference_as_percent_of_the_mean_size": 15.8, "mean_absolute_difference_in_changes_between_members_as_percent_of_their_mean_size": 9.4}}}, {"quantity": "the transverse magnetoresistance at 295 K, in 10 T and for a path of 10 nm, in %", "methods_and_checks": ["Plane-wave PAW DFT, on perfect crystals at zero pressure, some of which may really be disordered, or stable only at another pressure or temperature. The main method is r²SCAN. Every method takes the main one's 0 K lattice. The transport is semiclassical, and the scattering isn't calculated: all states are assumed to have equal paths. It's a mean over three axes at right angles, and has no lab check."], "members": [{"member": "Pd2As (Cmc2_1)", "r²SCAN": 2.4, "PBEsol": 2.3, "LAK": 2.4, "HSE06": 2.3, "r²SCAN with spin–orbit coupling": 2.5}, {"member": "Pd2As (P-62m)", "note": "In HSE06 the program warned of a possible lower state, with a gap or unpaired spins, though true metals can get that warning too. None was searched for.", "r²SCAN": 2.0, "PBEsol": 1.9, "LAK": 2.0, "HSE06": 1.9, "r²SCAN with spin–orbit coupling": 2.1}, {"member": "Pd3As (I-4)", "note": "In HSE06 the program warned of a possible lower state, with a gap or unpaired spins, though true metals can get that warning too. None was searched for.", "r²SCAN": 3.0, "PBEsol": 3.1, "LAK": 2.9, "HSE06": 2.7, "r²SCAN with spin–orbit coupling": 3.0}, {"member": "Pd5As (C2/m)", "note": "In HSE06 the program warned of a possible lower state, with a gap or unpaired spins, though true metals can get that warning too. None was searched for.", "r²SCAN": 2.0, "PBEsol": 2.1, "LAK": 2.0, "HSE06": 1.9, "r²SCAN with spin–orbit coupling": 1.8}], "agreement": {"margin": 0.01, "all methods": {"on_each_member's_sign": {"agree": 4, "disagree": 0}, "on_each_pair's_order": {"agree": 5, "disagree": 1}}, "PBEsol against r²SCAN": {"on_each_member's_sign": {"agree": 4, "disagree": 0}, "on_each_pair's_order": {"agree": 5, "disagree": 0, "too_close_to_tell": 1}, "mean_difference": 0.0, "mean_absolute_difference_as_percent_of_the_mean_size": 4.3, "mean_absolute_difference_in_changes_between_members_as_percent_of_their_mean_size": 23.5}, "LAK against r²SCAN": {"on_each_member's_sign": {"agree": 4, "disagree": 0}, "on_each_pair's_order": {"agree": 5, "disagree": 0, "too_close_to_tell": 1}, "mean_difference": -0.025, "mean_absolute_difference_as_percent_of_the_mean_size": 1.1, "mean_absolute_difference_in_changes_between_members_as_percent_of_their_mean_size": 8.8}, "HSE06 against r²SCAN": {"on_each_member's_sign": {"agree": 4, "disagree": 0}, "on_each_pair's_order": {"agree": 5, "disagree": 0, "too_close_to_tell": 1}, "mean_difference": -0.15, "mean_absolute_difference_as_percent_of_the_mean_size": 6.4, "mean_absolute_difference_in_changes_between_members_as_percent_of_their_mean_size": 17.6}, "r²SCAN with spin–orbit coupling against r²SCAN": {"on_each_member's_sign": {"agree": 4, "disagree": 0}, "on_each_pair's_order": {"agree": 5, "disagree": 0, "too_close_to_tell": 1}, "mean_difference": 0.0, "mean_absolute_difference_as_percent_of_the_mean_size": 4.3, "mean_absolute_difference_in_changes_between_members_as_percent_of_their_mean_size": 29.4}}}]}